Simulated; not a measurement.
{"formula": "KF", "space_group": "Fm-3m", "property": "the optical frequencies, with the atoms that move in each", "method": {"name": "lattice dynamics at Γ, starting from the crystal as relaxed in optB88-vdW", "program": "VASP 6.6.1", "run_in": "optB88-vdW", "as_run": ["VASP calculated the vibrations at Γ from displacements in optB88-vdW, for the relaxed crystal."], "in_general": "The harmonic frequencies at the zone centre of the primitive cell are calculated in the ground state's own method and magnetic order, for a metal or an insulator. They leave out the longitudinal shift, anharmonicity and the rest of the zone, so they can't show that a crystal is stable. Against 15 or more crystals' measurements, r²SCAN's and HSE06's highest frequency was typically 2 or 3% off, more if soft. Our DFT code gives the force constants, or VASP the forces on displaced atoms, from which our own scripts take them. The scripts impose the crystal's symmetry and the acoustic sum rule, and find the modes."}, "notes": ["VASP calculated the vibrations at Γ from displacements in optB88-vdW, for the relaxed crystal."], "structure": {"cell": {"a": 5.317}, "sites": [["K", "4a", 0, 0, 0], ["F", "4b", 0.5, 0.5, 0.5]], "relaxed_in": "optB88-vdW", "starting_structure": "a measured one from the Crystallography Open Database"}, "values": {"lowest_optical_vibration_at_Γ_in_cm⁻¹": 197, "highest_vibration_at_Γ_without_the_longitudinal_shift_in_cm⁻¹": 197}, "notes_on_the_results": {"notes": ["Optical vibrations at Γ in cm⁻¹: 197 (×3). Its kinetic energy is 67% F and 33% K. In a polar crystal these are the transverse frequencies.", "Each element's frequency in cm⁻¹, if one of its atoms moved in every primitive cell, all in step, with the other atoms held, as a root mean square over sites and directions: K 113 and F 162. That leaves out the forces between an atom and its own copies, the nearest 3.8 Å away, so an atom that moved alone could be far faster. The root mean square of all the frequencies at Γ, with the three acoustic ones as zero, is 140 cm⁻¹."]}, "run_times": {"this_calculation": ["VASP, optB88-vdW forces in one displaced cell for Γ phonons, 2 runs (2 atoms, 6×6×6 k-mesh): 16 to 27 s each on 16 vCPUs."]}}